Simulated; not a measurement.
{"formula": "C10H16O4S2", "space_group": "P-1", "property": "relaxed structure and formation energy", "method": {"name": "r²SCAN+rVV10", "program": "dft", "known_error": "On molecular and organic crystals with hydrogen in our tests, none with a Hubbard U, it put 14 formation energies 0.1 eV per atom below their measured enthalpies, and made volumes 5% too small, on average. Its competing phases and elements may have used any of our builds. Put on one zero, their energies agreed within 0.13 meV per atom in nine of ten, but about one magnetic run in fifty ended in another state."}, "notes": ["The hull is built from a list of measured and predicted phases of these elements, in the same method. Most of those were relaxed by a learned potential and then loosely by DFT, which in a few left the potential's cell as it was.", "The formation energy leaves out zero-point energy, which matters with so much hydrogen.", "The cohesive energy is relative to free atoms, and not to free molecules.", "An organic compound can lie far above the hull and still keep, since its bonds change only over high barriers.", "The groups are judged by their atoms' distances, and leave out bonds to metals.", "A label such as C1 counts that element's sites, in the structure's order.", "The formation energy is relative to graphite, H₂ molecules, O₂ molecules and orthorhombic S₈.", "Our list of phases has no other structure of this formula, so none was compared.", "In a crystal of molecules, the gap in r²SCAN+rVV10 was typically 35 to 45% narrower than by G₀W₀ in our tests."], "values": {"formation_energy_eV_per_atom": -0.335, "energy_above_hull_meV_per_atom": 146, "cohesive_energy_eV_per_atom": 4.46, "band_gap_eV": 3.71, "gap_is_direct": false, "least_direct_gap_eV": 3.83, "density_g_per_cm3": 1.55, "volume_Å3_per_atom": 8.87, "magnetic_order": "none", "covalent_groups_of_non_metals_per_formula_unit": {"C10H16O4S2": 1}, "dimensions_of_bonding": 0, "is_polar": false, "nearest_neighbours_Å": {"C–H": 1.09, "C–O": 1.21, "C–S": 1.81}, "neighbours": {"C1 and C3": "2 H at 1.09 Å (107 to 110° apart), 1 C at 1.50 to 1.52 Å and 1 S at 1.81 to 1.82 Å (C–C–S 111 to 115°)", "C2": "2 H at 1.09 Å (107° apart) and 2 C at 1.51 and 1.52 Å (C–C–C 112°)", "C4": "2 H at 1.09 Å (108° apart), 1 O at 1.46 Å and 1 C at 1.51 Å (O–C–C 108°)", "C5": "2 O at 1.21 and 1.34 Å (124° apart) and 1 C at 1.50 Å", "H1, H2, H3, H4, H5, H6, H7 and H8": "1 C at 1.09 Å", "O1": "2 C at 1.34 and 1.46 Å (117° apart)", "O2": "1 C at 1.21 Å", "S": "2 C at 1.81 and 1.82 Å (102° apart)"}, "lowest_mixture_of_other_formulas": [{"formula": "H2O", "space_group": "R-3", "share_of_atoms": 0.375, "formation_energy_eV_per_atom": -1.067, "structure_is_from": "the Materials Project"}, {"formula": "CH4", "space_group": "I-43m", "share_of_atoms": 0.312, "formation_energy_eV_per_atom": -0.258, "structure_is_from": "the Materials Project"}, {"formula": "C", "share_of_atoms": 0.25}, {"formula": "S", "share_of_atoms": 0.062}], "energy_above_that_mixture_meV_per_atom": 146}, "measured": ["Measured at 193 K: a = 5.392 Å, b = 6.858 Å, c = 8.960 Å, α = 71.88°, β = 74.04° and γ = 85.41° (Koskimies et al., Acta Crystallographica E, 2001; COD 2200158). The relaxed volume is 6.2% smaller. In the measured cell, the relaxed fractional coordinates put every atom but H within 0.07 Å of its measured place, and every H within 0.19 Å. A measured place of H is often rough, above all where it was found with X-rays, which hardly see H and put it too near the atom that it is bonded to.", "Measured: volume 9.46 Å³/atom (193 K, diffraction)."], "structure": {"cell": {"a": 5.231, "b": 6.671, "c": 8.869, "alpha": 72.28, "beta": 74.31, "gamma": 84.94}, "sites": [["C", "2i", 0.1317, 0.4504, 0.2368], ["C", "2i", 0.168, 0.5482, 0.6954], ["C", "2i", 0.1623, 0.8939, 0.1501], ["C", "2i", 0.2687, 0.7517, 0.5666], ["C", "2i", 0.2992, 0.8829, 0.2807], ["H", "2i", 0.0529, 0.1008, 0.8047], ["H", "2i", 0.1942, 0.3186, 0.1858], ["H", "2i", 0.2324, 0.4332, 0.3331], ["H", "2i", 0.2098, 0.8885, 0.6116], ["H", "2i", 0.2284, 0.4173, 0.6431], ["H", "2i", 0.2308, 0.0333, 0.0472], ["H", "2i", 0.2646, 0.525, 0.7946], ["H", "2i", 0.4844, 0.7529, 0.5221], ["O", "2i", 0.1545, 0.7769, 0.4293], ["O", "2i", 0.4844, 0.043, 0.7439], ["S", "2i", 0.2636, 0.6752, 0.0643]], "relaxed_in": "r²SCAN+rVV10", "before_relaxation": {"source": "a measured one from the Crystallography Open Database", "space_group": "P-1", "cell": {"a": 5.392, "b": 6.858, "c": 8.96, "alpha": 71.88, "beta": 74.04, "gamma": 85.41}, "sites": [["C", "2i", 0.1307, 0.4529, 0.2375], ["C", "2i", 0.1645, 0.5506, 0.6978], ["C", "2i", 0.1645, 0.8856, 0.1548], ["C", "2i", 0.2664, 0.7486, 0.5691], ["C", "2i", 0.2989, 0.8757, 0.284], ["H", "2i", 0.022, 0.113, 0.805], ["H", "2i", 0.19, 0.338, 0.193], ["H", "2i", 0.208, 0.433, 0.325], ["H", "2i", 0.213, 0.868, 0.607], ["H", "2i", 0.221, 0.439, 0.65], ["H", "2i", 0.222, 0.008, 0.064], ["H", "2i", 0.248, 0.534, 0.785], ["H", "2i", 0.451, 0.746, 0.533], ["O", "2i", 0.1575, 0.7716, 0.4325], ["O", "2i", 0.4912, 0.05, 0.7408], ["S", "2i", 0.2623, 0.6762, 0.0685]]}}, "notes_on_the_results": {"notes": ["DFT reaches this structure both by itself and after a learned potential has taken the relaxation's first steps. No distortion of lower symmetry was looked for, except any that an order of spins or orbitals brings, so the crystal may be unstable against one.", "Its volume ends 6% smaller than in the measured structure from which it began. The calculation leaves out thermal and zero-point expansion.", "The strongest bonds, judged by their lengths, form separate C₁₀H₁₆O₄S₂ groups, and the shortest contact between those is H–O at 2.20 Å. Between atoms other than H it is O–S at 3.15 Å.", "No moments survive from a start with parallel spins.", "The band gap is indirect, from the zone-boundary point k = (0, 0.5, 0.5) to the zone-boundary point k = (0.5, 0, 0.5). The least direct gap lies at the zone-boundary point k = (0, 0.5, 0.5). Here k is in the reciprocal axes of the conventional cell."]}, "run_times": {"relaxation_and_ground_state": ["The learned potential PET-MAD, first guess at the structure, which DFT may not use (32 atoms): 23 s on 4 vCPUs (AMD EPYC).", "r²SCAN+rVV10 single point, 2 runs (32 atoms, 36 k-points, spin-polarised): 11 to 12 s each on 16 vCPUs (AMD EPYC).", "r²SCAN+rVV10 relaxation, 4 runs (32 atoms): from 13 s (24 k-points, 9 steps) to 25 s (36 k-points, 16 steps) on 16 vCPUs (AMD EPYC), summing to 67 s.", "r²SCAN+rVV10 single point with band energies, 3 runs (32 atoms, 36 k-points): from 7 s (bands at 15 k-points) to 10 s (bands at 134 k-points) on 16 vCPUs (AMD EPYC), summing to 25 s.", "Together these used 32 vCPU-minutes."]}}